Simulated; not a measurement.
{"formula": "CaTa2O6", "space_group": "Pm-3", "property": "Seebeck coefficient against doping and temperature", "of": {"carriers": "electrons"}, "method": {"name": "Boltzmann equation at a constant relaxation time, on r²SCAN's bands with spin–orbit coupling", "program": "The DFT code and BoltzTraP2 26.3.1", "known_error": "In our only tests with gaps over 1 eV in r²SCAN, on three oxides and TiCoSb, whose gaps reach 2.2 eV, it fell short of all 14 measured coefficients, typically by a third."}, "notes": ["BoltzTraP2 interpolated the bands from 59 k-points that symmetry leaves distinct, and misses further points near the edges by about 2 meV.", "Each mass is that of one parabolic band with as many electrons and the same conductivity or Seebeck coefficient.", "While one sign of carrier conducts, the coefficient depends on how the relaxation time changes with energy, and not on its length. The second set of values has scattering in proportion to the density of states, which in doped crystals missed measurements by more, nearly always falling short, and sometimes had the wrong sign.", "Doping only moves the Fermi level in the static crystal's bands, which is crude at 10²¹ per cm³. Phonon drag and polarons are left out, and whether the crystal can be so doped or so heated isn't calculated.", "The remaining notes are on the crystal's structure and ground state.", "A real form can lie above another if it is made at high pressure or temperature. DFT can also misrank two forms, as r²SCAN puts rutile above anatase, and hcp Co above bcc.", "The gap in r²SCAN is typically 20 to 30% too narrow, by our tests.", "With spin–orbit coupling a gap in r²SCAN is usually too narrow, so it needn't be nearer the real one than the gap without."], "caution": "Some of these results are doubtful; see the notes after them.", "structure": {"cell": {"a": 7.781}, "sites": [["Ca", "1a", 0, 0, 0], ["Ca", "3c", 0, 0.5, 0.5], ["Ta", "8i", 0.2508, 0.2508, 0.2508], ["O", "12j", 0, 0.2226, 0.2747], ["O", "12k", 0.5, 0.2895, 0.2173]], "relaxed_in": "r²SCAN", "starting_structure": "a calculated one from the Materials Project"}, "values": {"net_doping_per_cm3": [1e+18, 1e+19, 1e+20, 1e+21], "seebeck_coefficient_microvolt_per_K": {"300 K": [-503, -308, -141, -49], "600 K": [-616, -419, -233, -94], "900 K": [-684, -486, -293, -131]}, "seebeck_coefficient_with_scattering_by_density_of_states_microvolt_per_K": {"300 K": [-436, -244, -87, -13], "600 K": [-538, -342, -160, -47], "900 K": [-602, -405, -215, -80]}, "conductivity_over_relaxation_time_1e18_per_ohm_m_s": {"300 K": [0.049, 0.48, 4.7, 43], "600 K": [0.046, 0.46, 4.6, 42], "900 K": [0.044, 0.44, 4.4, 41]}, "fermi_level_above_the_conduction_band_bottom_eV": {"300 K": [-0.08, -0.02, 0.06, 0.26], "600 K": [-0.23, -0.11, 0.03, 0.25], "900 K": [-0.4, -0.22, -0.03, 0.23]}, "conductivity_mass_in_electron_masses": {"300 K": [0.58, 0.58, 0.6, 0.66], "600 K": [0.61, 0.61, 0.62, 0.68], "900 K": [0.64, 0.64, 0.64, 0.69]}, "seebeck_mass_in_electron_masses": {"300 K": [1.1, 1.1, 1.2, 1.7], "600 K": [1.3, 1.3, 1.4, 1.7], "900 K": [1.5, 1.5, 1.5, 1.7]}, "highest_power_factor_over_relaxation_time_1e10_W_per_m_K2_s": {"300 K": 11, "600 K": 37, "900 K": 70}, "doping_at_that_power_factor_per_cm3": {"300 K": 3e+20, "600 K": 1e+21, "900 K": 1e+21}, "seebeck_coefficient_at_that_power_factor_microvolt_per_K": {"300 K": -83, "600 K": -96, "900 K": -131}, "with_a_coefficient_of_at_least_100_microvolt_per_K": {"highest_power_factor_over_relaxation_time_1e10_W_per_m_K2_s": {"300 K": 11, "600 K": 37}, "doping_at_that_power_factor_per_cm3": {"300 K": 2e+20, "600 K": 9e+20}, "seebeck_coefficient_at_that_power_factor_microvolt_per_K": {"300 K": -101, "600 K": -101}}, "gap_of_these_bands_eV": 2.86}, "ground_state": {"method": "r²SCAN", "program": "dft", "energy_above_hull_meV_per_atom": 87, "magnetic_order": "none"}, "notes_on_the_results": {"notes": ["The bands have a gap of 2.86 eV, against a gap of 3.00 eV without spin–orbit coupling.", "Within 0.3 eV of their bottom, the conduction bands have minima at Γ (one valley, shared by 2 bands), at X (3 valleys, 0.21 eV higher) and at Γ (one valley, 0.22 eV higher). Valleys with a barrier of under 15 meV between them count as one.", "The highest power factor is sought among the dopings of 10¹⁷ to 10²¹ per cm³ that give the coefficient the carriers' own sign, and leave the Fermi level within 0.5 eV of the gap. At 900 K it is still rising at one of those limits. At 300 and 600 K its coefficient is under 100 μV/K in size, so the carriers' own conduction of heat would leave a poor thermoelectric.", "The remaining notes are on the crystal's structure and ground state.", "The crystal lies 87 meV per atom above another structure of this formula, a measured one (COD 9012587) in space group Pnma.", "The ground state's band edges weren't searched for again with spin–orbit coupling, so its gap with that may be too wide."]}, "run_times": {"this_property": ["r²SCAN+SOC single point with band energies, 3 runs (36 atoms, 3×3×3 k-mesh): from 26 s (bands at 11 k-points) to 73 s (bands at 48 k-points) on 16 vCPUs (AMD EPYC), summing to 2.4 min.", "BoltzTraP2, band interpolation and Boltzmann transport (36 atoms, 27 bands, 59 irreducible k-points): 6 s on 4 vCPUs (AMD EPYC).", "BoltzTraP2, band interpolation and search for valleys (36 atoms, 27 bands, 59 irreducible k-points): 3 s on 4 vCPUs (AMD EPYC).", "Together these used 38 vCPU-minutes."]}}